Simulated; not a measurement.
{"material": "amorphous La₅₃Ti₃₅Y₁₂ oxide", "family": "amorphous high-κ oxides", "design": {"base": "La", "second": "Ti", "second_percent": 35, "third": "Y", "third_percent": 12, "fourth": null, "fourth_percent": 0, "nitrogen": 0}, "nominal_atomic_percent": {"La": 19.81, "O": 62.62, "Ti": 13.08, "Y": 4.49}, "method": "One cell of this glass, which learned potentials quenched from the melt and DFT then relaxed. One cell's values scatter about the glass's. Springs kept the hot anions from pairing. So fast a quench leaves more disorder than a real glass has, and the composition may really crystallise or unmix. VASP then calculated the cells in r²SCAN+rVV10 at one k-point, without spin. A learned potential proposes how the ions follow a strain or a field, and directions in which it slides are pinned. That can leave one cell's modulus a fifth too high. The moduli are Voigt's averages, an upper bound. Neighbours are counted within 1.32 times the cation's usual distance to its three nearest anions, and their means are over the cations. The mean bond length averages each kind of bond's median. The formation energy is from the elements' crystals and molecules, with no correction. The electrons' responses are plain r²SCAN's. The spectrum is of independent electrons on a finer mesh, with the empty bands raised by HSE06's shift. Tauc's line is fitted where α is 30,000 to 200,000 per cm, and no gap is given where it ends well below the cells' lowest transitions. The index is at 633 nm, from ε∞ in a finite field, with that spectrum's dispersion.", "check_against_measurements": {"summary": "Against measurements on dense films and bulk glasses of oxides and oxynitrides, this method's mean error, and its root-mean-square error in a change, were: density 1% low and 5% (45 cases); Young's modulus 18% low and 21% (29 cases); index 1% high and 3% (34 cases); dielectric constant κ 3% low and 37% (76 cases); Tauc gap 13% low and 23% (31 cases, and 1 with no value). Over amorphous materials of all sorts, they were 1% high and 2% for 50 bond lengths, and 1% high and 13% for 53 coordination numbers. No formation energy or thermal conductivity was compared.", "properties": {"density": {"bar": "met", "least_change_taken_as_resolved": "12%"}, "Young's modulus": {"bar": "missed, with an error in a change of 21% (23% among films), against a bar of 11% and 64% for predicting no change", "least_change_taken_as_resolved": "26%"}, "refractive index": {"bar": "missed, with an error in a change of 4.1% among films, against a bar of 3.5% and 19% for predicting no change", "least_change_taken_as_resolved": "7%"}, "dielectric constant κ": {"bar": "missed, with an error in a change of 37% (45% among films), against a bar of 15% and 90% for predicting no change", "least_change_taken_as_resolved": "57%"}, "Tauc gap": {"bar": "missed, with an error in a change of 23%, against a bar of 9% and 39% for predicting no change", "least_change_taken_as_resolved": "26%"}, "mean bond length": {"bar": "missed, with an error in a change of 2.7% among films, against a bar of 2% and 22% for predicting no change", "least_change_taken_as_resolved": "4%"}, "mean coordination number": {"bar": "missed, with an error in a change of 13% (15% among films), against a bar of 10% and 69% for predicting no change", "least_change_taken_as_resolved": "17%"}}}, "known_limit": "In the comparison with measurements, five of nine films with much La or Zr had a calculated κ of 1.6 to 1.8 times the measured one, though two of LaLuO₃ had a third too little. So a rise in κ that comes from adding either may not be real.", "atoms_in_the_cell": {"La": 20, "O": 62, "Ti": 13, "Y": 4}, "density_g_per_cm3": 5.356, "youngs_modulus_gpa": 77.92, "mean_coordination": 6.216, "mean_bond_length_angstrom": 2.295, "formation_energy_ev_per_atom": -3.615, "static_dielectric_constant": 25.86, "refractive_index": 2.105, "tauc_gap_ev": 4.521, "bulk_modulus_gpa": 77.972, "shear_modulus_gpa": 29.217, "electronic_dielectric_constant": 4.265, "hse06_gap_between_levels_at_gamma_ev": 4.372, "failures": [], "structure_from_the_learned_potential": {"cubic_cell_side_angstrom": 11.386, "positions_angstrom": {"La": [[7.877, 7.639, 8.538], [2.62, 0.912, 1.119], [10.615, 10.886, 0.904], [5.611, 6.749, 2.161], [2.337, 8.29, 7.553], [7.363, 2.765, 4.554], [3.015, 1.776, 5.296], [8.291, 9.682, 3.837], [10.413, 1.271, 4.909], [2.474, 3.397, 8.832], [7.588, 4.424, 10.984], [9.816, 5.149, 2.59], [4.706, 6.102, 9.531], [6.381, 11.05, 1.115], [11.33, 6.063, 9.608], [2.581, 5.041, 1.122], [8.304, 0.442, 9.095], [4.496, 0.259, 9.216], [10.915, 2.451, 10.307], [4.658, 5.417, 5.478]], "O": [[9.51, 2.698, 3.197], [7.137, 8.879, 1.891], [7.632, 8.532, 6.061], [3.724, 7.205, 0.308], [0.93, 1.793, 8.287], [5.375, 1.341, 5.187], [4.884, 1.219, 1.87], [6.172, 7.028, 4.59], [9.274, 7.474, 4.211], [8.884, 2.722, 9.168], [4.312, 9.008, 2.389], [5.698, 9.948, 4.688], [1.976, 8.912, 3.944], [0.476, 1.349, 0.616], [8.707, 0.194, 2.431], [9.059, 1.036, 0.011], [10.254, 7.662, 8.432], [10.348, 6.518, 0.419], [4.302, 4.543, 7.678], [11.028, 11.232, 9.526], [10.639, 10.013, 4.828], [6.657, 3.959, 6.578], [7.895, 0.243, 5.349], [6.702, 6.976, 10.516], [9.094, 9.401, 10.557], [6.434, 1.237, 7.685], [1.219, 4.271, 10.696], [11.283, 4.533, 7.61], [5.546, 10.06, 7.257], [3.894, 8.219, 5.575], [8.876, 5.545, 9.411], [1.226, 0.13, 6.014], [3.915, 2.009, 7.492], [5.55, 7.24, 7.535], [4.007, 10.336, 11.369], [5.004, 4.56, 0.909], [11.323, 5.285, 4.441], [5.282, 3.732, 3.759], [9.081, 9.84, 7.989], [6.486, 11.283, 10.339], [9.53, 3.568, 0.698], [3.22, 1.82, 10.419], [2.342, 4.993, 5.701], [3.609, 6.071, 3.279], [8.727, 6.28, 6.697], [7.78, 5.906, 1.535], [5.912, 3.659, 9.45], [7.08, 2.619, 1.704], [10.213, 8.728, 1.825], [3.098, 3.047, 2.171], [1.577, 9.376, 1.146], [0.853, 7.419, 6.116], [3.14, 11.105, 4.223], [0.302, 8.379, 10.522], [2.548, 10.612, 8.452], [0.847, 2.732, 5.313], [0.324, 9.597, 7.645], [8.073, 4.986, 4.221], [2.497, 6.497, 8.964], [0.663, 0.18, 3.114], [1.013, 6.588, 2.039], [9.232, 2.73, 6.008]], "Ti": [[3.284, 8.922, 0.821], [1.043, 10.431, 4.401], [0.997, 11.359, 8.0], [5.79, 8.551, 6.181], [3.89, 9.487, 4.123], [5.583, 3.101, 7.782], [6.256, 0.113, 6.086], [10.475, 9.391, 9.237], [7.985, 6.568, 5.064], [8.792, 2.062, 1.605], [0.158, 7.855, 0.98], [0.618, 4.426, 5.868], [4.986, 3.078, 2.092]], "Y": [[8.433, 7.767, 0.536], [10.302, 8.325, 6.311], [8.969, 4.185, 7.551], [1.686, 6.736, 4.178]]}}, "structure_relaxed_by_dft": {"cubic_cell_side_angstrom": 11.375, "positions_angstrom": {"La": [[7.869, 7.642, 8.513], [2.619, 0.924, 1.121], [10.594, 10.862, 0.869], [5.624, 6.721, 2.168], [2.346, 8.293, 7.548], [7.362, 2.774, 4.557], [3.026, 1.8, 5.251], [8.295, 9.655, 3.812], [10.412, 1.249, 4.869], [2.459, 3.418, 8.801], [7.595, 4.405, 10.971], [9.83, 5.138, 2.579], [4.707, 6.092, 9.544], [6.347, 11.013, 1.115], [11.346, 6.079, 9.594], [2.563, 5.028, 1.165], [8.275, 0.425, 9.089], [4.484, 0.28, 9.195], [10.904, 2.452, 10.294], [4.657, 5.424, 5.49]], "O": [[9.503, 2.684, 3.197], [7.123, 8.85, 1.883], [7.635, 8.51, 6.054], [3.722, 7.187, 0.314], [0.945, 1.792, 8.242], [5.382, 1.34, 5.175], [4.881, 1.218, 1.876], [6.175, 7.025, 4.582], [9.278, 7.465, 4.195], [8.872, 2.723, 9.164], [4.322, 9.006, 2.375], [5.696, 9.937, 4.686], [1.984, 8.894, 3.94], [0.471, 1.329, 0.594], [8.726, 0.181, 2.426], [9.044, 1.037, 11.375], [10.252, 7.666, 8.419], [10.337, 6.509, 0.416], [4.305, 4.549, 7.672], [11.005, 11.241, 9.487], [10.635, 10.009, 4.803], [6.662, 3.974, 6.573], [7.906, 0.255, 5.341], [6.675, 6.984, 10.495], [9.051, 9.422, 10.534], [6.426, 1.244, 7.673], [1.222, 4.297, 10.693], [11.286, 4.509, 7.637], [5.565, 10.055, 7.267], [3.894, 8.199, 5.572], [8.858, 5.552, 9.404], [1.227, 0.117, 6.002], [3.918, 2.029, 7.47], [5.534, 7.242, 7.537], [3.987, 10.34, 11.371], [4.994, 4.549, 0.91], [11.296, 5.271, 4.469], [5.274, 3.748, 3.767], [9.049, 9.824, 7.981], [6.457, 11.3, 10.339], [9.538, 3.554, 0.708], [3.218, 1.845, 10.408], [2.325, 4.952, 5.718], [3.595, 6.071, 3.285], [8.74, 6.265, 6.681], [7.783, 5.903, 1.519], [5.911, 3.664, 9.444], [7.071, 2.617, 1.735], [10.171, 8.718, 1.829], [3.09, 3.042, 2.212], [1.572, 9.32, 1.17], [0.854, 7.416, 6.121], [3.144, 11.092, 4.22], [0.244, 8.426, 10.545], [2.553, 10.585, 8.44], [0.862, 2.711, 5.273], [0.306, 9.599, 7.629], [8.075, 4.985, 4.194], [2.48, 6.514, 8.974], [0.684, 0.182, 3.088], [0.951, 6.538, 2.088], [9.256, 2.728, 6.01]], "Ti": [[3.284, 8.903, 0.821], [1.06, 10.421, 4.387], [1.001, 11.347, 7.979], [5.784, 8.551, 6.179], [3.89, 9.468, 4.114], [5.583, 3.107, 7.774], [6.266, 0.104, 6.075], [10.46, 9.39, 9.224], [7.99, 6.56, 5.053], [8.78, 2.049, 1.607], [0.138, 7.84, 1.015], [0.602, 4.386, 5.875], [4.987, 3.077, 2.103]], "Y": [[8.417, 7.761, 0.508], [10.296, 8.322, 6.292], [8.961, 4.182, 7.547], [1.681, 6.717, 4.199]]}}, "run_times": ["melt and quench on the learned potential PET-MAD-S 1.6, 6 runs (99 atoms): 4,592 to 5,140 s each on 4 vCPUs (Intel Xeon).", "r²SCAN+rVV10 relaxation in VASP, 6 runs (99 atoms): 460 to 2,307 s each on 16 vCPUs (AMD EPYC, Intel Xeon).", "r²SCAN response to a field in VASP, 4 runs (99 atoms): 2,383 to 6,697 s each on 16 vCPUs (AMD EPYC).", "r²SCAN+rVV10 force constants in VASP, 4 runs (99 atoms): 926 to 1,180 s each on 16 vCPUs (AMD EPYC, Intel Xeon).", "r²SCAN+rVV10 elastic constants in VASP, 5 runs (99 atoms): 1,305 to 2,932 s each on 16 vCPUs (AMD EPYC, Intel Xeon).", "HSE06 levels in VASP, 4 runs (99 atoms): 371 to 785 s each on 16 vCPUs (AMD EPYC, Intel Xeon).", "r²SCAN optical spectrum in VASP, 4 runs (99 atoms): 846 to 1,480 s each on 16 vCPUs (AMD EPYC, Intel Xeon).", "r²SCAN+rVV10 elastic constants in VASP, with no result: 1,513 s on 16 vCPUs (AMD EPYC)."]}